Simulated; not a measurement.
{"formula": "CsBaCoF6", "space_group": "Imma", "property": "altermagnetism and spin splitting", "method": {"name": "r²SCAN+U (U = 2.3 eV on Co)", "program": "dft", "known_error": "Its classing of a given order agreed with a second analysis for all 137 antiferromagnets in our tests, and r²SCAN overstated the largest splitting by 40% in the one metal that we set against photoemission (Yang et al., arXiv:2405.12575)."}, "notes": ["These values belong to the calculated collinear order, which may well not be the real one, and another order would have others.", "The remaining notes are on the crystal's structure and ground state.", "In our tests on five chlorides and bromides, the gap in r²SCAN with a U was up to 1.5 eV too narrow. We have tested no fluoride, whose gap may be several eV too narrow.", "r²SCAN+U can choose the wrong magnetic order, or give one to a crystal that really has none."], "caution": "Some of these results are doubtful; see the notes after them.", "structure": {"cell": {"a": 7.628, "b": 8.501, "c": 10.402}, "sites": [["Cs", "4e", 0, 0.25, 0.5925], ["Ba", "4a", 0, 0, 0], ["Co", "4c", 0.25, 0.25, 0.25], ["F", "4e", 0, 0.25, 0.1865], ["F", "4e", 0, 0.25, 0.8716], ["F", "16j", 0.21, 0.0903, 0.3727]], "relaxed_in": "r²SCAN+U (U = 2.3 eV on Co)", "starting_structure": "a calculated one from the Alexandria database"}, "values": {"is_altermagnet": true, "largest_spin_moment_within_a_sphere_μB": 3.13, "wave_type": "d", "mean_splitting_in_the_top_1_eV_of_filled_states_eV": 0.015, "mean_splitting_in_the_bottom_1_eV_of_empty_states_eV": 0.007, "largest_splitting_in_those_filled_states_eV": 0.131, "is_clearly_below_other_sorts_of_order": false, "best_other_order_less_best_altermagnet_meV_per_magnetic_atom": 0.5}, "ground_state": {"method": "r²SCAN+U", "program": "dft", "energy_above_hull_meV_per_atom": 31, "magnetic_order": "antiferromagnetic"}, "notes_on_the_results": {"notes": ["In the calculated order, spins are opposed in all of the Co–Co pairs at 3.81 Å. The real crystal's pattern can be another.", "It is an altermagnet, of d-wave type. No translation or inversion takes one spin's atoms to the other's, but a twofold rotation does. So the two spins' bands are split, with a sign that changes across two surfaces through Γ. Of the orders that were searched, the best that isn't an altermagnet lies within 0.5 meV per Co of it, which is too close to rank. That compares the best order of each sort on the structure and k-points of the search's rougher runs, and so leaves out what each gains by relaxing. An order that alternates from cell to cell is no altermagnet. For each of the 4 distinct ways to double the cell, the one that is most like this order was also run, with no atom moved from this order's own relaxed structure. The lowest of those, which alternates across the (011) planes, lies within 0.5 meV per Co of it, which is too close to rank. The energy that is given for the best other order counts the lowest of the doubled cells too.", "The splittings leave out spin–orbit coupling, and are between each band and the same band of the other spin at its k-point. A mean splitting is over a mesh of 251 k-points that is skewed to keep off the planes where symmetry allows no splitting. The largest splitting found in the top 1 eV of the filled states is 0.13 eV, between −0.36 and −0.23 eV from the valence top, at the zone-boundary point k = (0.5, 0, 0.5). Bands are paired in order of energy, which understates a splitting where they cross. Here k is in the reciprocal axes of the conventional cell."]}, "run_times": {"this_property": ["r²SCAN+U single point with band energies (18 atoms, 5×5×5 k-mesh, bands at 125 k-points, spin-polarised): 73 s on 16 vCPUs (Intel Xeon).", "r²SCAN+U single point, 5 runs (spin-polarised): from 16 s (18 atoms, 4×4×4 k-mesh) to 43 s (36 atoms, 32 k-points) on 16 vCPUs, summing to 2.5 min.", "Together these used 60 vCPU-minutes."]}}